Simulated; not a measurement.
{"formula": "Ti2FeCoPt2Al2", "space_group": "P-4m2", "property": "orbital make-up of the electronic states", "method": {"name": "r²SCAN, with Löwdin's projections of the states", "program": "our DFT code", "known_error": "In our tests on 61 crystals, our DFT code and VASP agreed within 0.05 eV on a centre and 1 point on a share nine times in ten, but another choice of orbitals often changes a share by 10 to 60% of itself, and typically moves a centre by 0.1 eV, or by 0.3 for an early metal's d and 0.7 for a metal's p."}, "notes": ["Our DFT code projects the states on free atoms' orbitals, made orthogonal by Löwdin's method, and our own script averages over energy, so counts and shares are approximate.", "A shell's centre is the mean energy of the middle 80% of its filled states, over all its element's atoms, and its marks are the means around their 10% and 90% points. Its count includes its share of the bonds, so a formally empty shell has one too.", "Energies are from the Fermi level, and states are counted down to −12 eV, or −17 for Ti 3d and Al 3p. A shell may have gaps between its marks, so its centre is a mean and needn't be a level. Weight in a distant band can pull a mark far out, and the centre too.", "Densities of states are of both spins, and are converged to about 5%, except beside narrow peaks and in dips. Those at the Fermi level are averaged over about 0.1 eV, so beside a steep edge they take in its tail.", "The rest of the states lies in shells that aren't named, such as most elements' outer s, or in no orbital, as between the atoms. Most metals' empty p shells aren't projected on, so their neighbours' counts and shares take in part of that weight.", "These states are calculated without spin–orbit coupling, which would split Pt 5d.", "The remaining notes are on the crystal's structure and ground state.", "r²SCAN can give a metal moments that are too large, or that the real one lacks, and can choose the wrong order."], "values": {"filled_shells": {"Ti 3d": {"electrons_per_atom": 2.9, "centre_eV": -2.72, "lower_mark_eV": -5.9, "upper_mark_eV": -0.6}, "Fe 3d": {"electrons_per_atom": 6.9, "centre_eV": -1.85, "lower_mark_eV": -3.9, "upper_mark_eV": -0.6}, "Co 3d": {"electrons_per_atom": 7.8, "centre_eV": -2.58, "lower_mark_eV": -4.5, "upper_mark_eV": -1.5}, "Pt 5d": {"electrons_per_atom": 8.9, "centre_eV": -4.82, "lower_mark_eV": -6.1, "upper_mark_eV": -2.8}, "Al 3p": {"electrons_per_atom": 2.6, "centre_eV": -3.95, "lower_mark_eV": -6.9, "upper_mark_eV": -1.2}}, "states_at_the_fermi_level_per_eV_per_atom": 0.36, "mean_states_per_eV_per_atom_in_ranges_from_the_fermi_level": {"−1.5 to 0 eV": 0.62, "−0.3 to 0 eV": 0.33, "0 to 0.3 eV": 0.39, "0 to 1.5 eV": 0.8}, "shares_at_the_fermi_level_percent": {"Ti 3d": 37, "Fe 3d": 22, "Pt 5d": 13, "Al 3p": 12, "Co 3d": 6, "the rest": 10}, "states_at_the_fermi_level_per_eV_per_atom_of_its_element": {"Ti 3d": 0.54, "Fe 3d": 0.64, "Co 3d": 0.17, "Pt 5d": 0.19, "Al 3p": 0.17}}, "structure": {"cell": {"a": 4.286, "c": 6.075}, "sites": [["Ti", "2g", 0, 0.5, 0.2469], ["Fe", "1a", 0, 0, 0], ["Co", "1c", 0.5, 0.5, 0.5], ["Pt", "1b", 0.5, 0.5, 0], ["Pt", "1d", 0, 0, 0.5], ["Al", "2g", 0, 0.5, 0.7499]], "relaxed_in": "r²SCAN", "starting_structure": "a calculated one from the Open Quantum Materials Database"}, "ground_state": {"method": "r²SCAN", "program": "our DFT code", "energy_above_hull_meV_per_atom": 0, "magnetic_order": "ferrimagnetic"}, "notes_on_the_results": {"notes": ["Within 1.5 eV of the Fermi level the density of states, per eV and atom and averaged over about 0.1 eV, is highest (1.56) at +1.20 eV. Within 1.5 eV of the Fermi level it is lowest (0.31) at −0.25 eV."]}, "run_times": {"this_property": ["Our DFT code, r²SCAN single point with density of states (8 atoms, 384 k-points, 2,475-point k-mesh for the density of states, spin-polarised): 55 s on 16 vCPUs (AMD EPYC)."]}}